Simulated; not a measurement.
{"formula": "CaHI", "space_group": "P4/nmm", "property": "band gap", "method": {"name": "HSE06, without phonons or spin–orbit coupling, but for the values that name the coupling", "program": "dft", "known_error": "In our tests on ten ionic halides to which it gave 4 to 6 eV, HSE06 was 1.1 to 2.6 eV narrower than the measured band gap."}, "notes": ["The change that spin–orbit coupling makes to the gap is from HSE06 made self-consistent with it."], "values": {"band_gap_eV": 4.12, "gap_type": "indirect", "valence_top_at": "Z", "conduction_bottom_at": "M", "least_direct_gap_eV": 4.5, "least_direct_gap_at": "Z", "band_gap_with_spin_orbit_eV": 3.9, "least_direct_gap_with_spin_orbit_eV": 4.28}, "structure": {"origin_choice": 2, "cell": {"a": 4.002, "c": 8.773}, "sites": [["Ca", "2c", 0.25, 0.25, 0.1382], ["H", "2a", 0.75, 0.25, 0], ["I", "2c", 0.25, 0.25, 0.6826]], "relaxed_in": "r²SCAN+rVV10", "starting_structure": "a measured one from the Crystallography Open Database"}, "ground_state": {"method": "r²SCAN+rVV10", "program": "dft", "energy_above_hull_meV_per_atom": 0, "band_gap_eV": 3.61, "band_gap_with_spin_orbit_eV": 3.42, "magnetic_order": "none"}, "notes_on_the_results": {"notes": ["The remaining notes are on the crystal's structure and ground state.", "Its volume ends 5% smaller than in the measured structure from which it began. The calculation leaves out thermal and zero-point expansion."]}, "run_times": {"this_property": ["HSE06 single point with band energies (6 atoms, 75 k-points, bands at 6 k-points): 12 s on 16 vCPUs (AMD EPYC).", "HSE06 single point (6 atoms, 32 k-points): 6 s on 16 vCPUs (AMD EPYC).", "HSE06+SOC single point (6 atoms, 32 k-points): 27 s on 16 vCPUs (AMD EPYC).", "Together these used 12 vCPU-minutes."]}}